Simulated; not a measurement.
{"formula": "CaC2", "space_group": "C2/m", "property": "electric field gradients and quadrupole couplings", "method": {"name": "r²SCAN", "program": "dft", "known_error": "In our tests on 74 crystals, 83 quadrupole couplings of various elements lay typically 10% from the measured ones, and within 25% four times in five, though small ones can be far off."}, "notes": ["The gradients are for atoms at rest. Vzz is the tensor's principal value of largest size. A coupling is the size of eQVzz/h, for the isotope's tabulated quadrupole moment Q (Stone, IAEA, INDC(NDS)-0833, 2021). A site's number counts its element's sites in the structure's order.", "The remaining notes are on the crystal's structure and ground state.", "The gap in r²SCAN is typically 20 to 30% too narrow, by our tests."], "caution": "Some of these results are doubtful; see the notes after them.", "values": {"sites": {"Ca": {"Vzz_1e21_V_per_m2": 1.48, "asymmetry": 0.91, "Vzz_axis": "at 88° to its shortest bond (to C)", "isotope": "43Ca", "quadrupole_coupling_size_MHz": 1.46, "highest_NQR_line_MHz": 0.285}, "C1": {"Vzz_1e21_V_per_m2": -6.69, "asymmetry": 0.01}, "C2": {"Vzz_1e21_V_per_m2": -7.0, "asymmetry": 0.01}}}, "structure": {"cell": {"a": 7.172, "b": 3.824, "c": 7.393, "beta": 107.03}, "sites": [["Ca", "4i", 0.2033, 0, 0.2465], ["C", "4i", 0.0792, 0, 0.5641], ["C", "4i", 0.4516, 0, 0.058]], "relaxed_in": "r²SCAN", "starting_structure": "a calculated one from the Materials Project"}, "ground_state": {"method": "r²SCAN", "program": "dft", "energy_above_hull_meV_per_atom": 90, "magnetic_order": "none"}, "notes_on_the_results": {"notes": ["Where the asymmetry is near 1, Vzz's sign and axis say little."]}, "run_times": {"this_property": ["r²SCAN single point with electric field gradients (6 atoms, 400 k-points): 6 s on 4 vCPUs (AMD EPYC)."]}}